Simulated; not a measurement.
{"material": "rutile TiO₂ with 1 Dy for Ti and 1 F for O in 16 formula units, in the lowest arrangement found, stress-free", "wanted": "its permittivity, soft modes and gap, as a capacitor's dielectric", "series": ["rutile TiO₂ with 1 M for Ti and 1 F for O in 16 formula units, in the lowest arrangement found, stress-free: M changes", "rutile TiO₂ with n times 1 Dy for Ti and 1 F for O, in the lowest arrangement found, stress-free: the share changes", "rutile TiO₂ with 1 Dy for Ti in 16 formula units, made neutral, in the lowest arrangement found, stress-free: what makes it neutral changes"], "method": "Plane-wave PAW DFT in VASP 6.6.1 (a patched build, r10), at 0 K and without spin, in a neutral periodic cell, Ti₁₅DyO₃₁F. It has a cutoff of 600 eV, mostly the GW potentials, a correction for Pulay stress, and 8 k-points, moved a quarter of a step off Γ. The 4f shell of Dy is held in the core. The learned potential PET-MAD relaxed all 8 distinct arrangements of the added and missing atoms. It then searched for distortions from 178 shaken starts, and PBEsol relaxed its lowest 6 minima and went on from the lowest. The arrangements had two searches, of which the second and longer favoured symmetric ones, and replaced the first only if PBEsol put it 3 meV per formula unit lower. Each functional relaxed the atoms and the lattice itself, and went on downhill wherever a vibration at Γ was unstable, alone or with a strain, whose stiffness was taken from the learned potential. So only distortions with this cell's period were tried. Force constants are by central differences: along all 141 directions in PBEsol, and along the soft and polar ones (19 in r²SCAN+rVV10 and 24 in the LDA) in the others, with PBEsol's between the rest. Optical permittivities and Born charges are by perturbation theory, which VASP doesn't have for meta-GGAs. So each permittivity that is labelled r²SCAN+rVV10 has that functional's structure and forces, but PBEsol's optical part and Born charges on that structure. For fields of 1 MV/cm, the atoms are relaxed at fixed strain under the field's forces on their zero-field Born charges, with the symmetry that the field leaves. Gaps are on a finer mesh through Γ. A hybrid's is for the r²SCAN+rVV10 structure, as PBEsol's gap there plus the hybrid's change from it on a coarse mesh. The dielectric-dependent hybrid is PBE0 with its share of exact exchange set to 1 over PBEsol's mean optical permittivity there.", "definitions": "Permittivities are relative and at fixed strain, for one domain with classical ions at 0 K, and have no part from moving walls, hopping defects or carriers. a, b and c are the conventional axes of the ideal rutile structure, as this cell deforms them. Where it shears them, values along a, b and c are along the three perpendicular directions that lie nearest to them. A mean is a third of the trace. A numerical range is for every force constant being 0.1 eV/Å² stiffer or softer, and a permittivity is given as over a value where a direction that carries a dipole is too flat to resolve. The permittivity between two fields is the change in electric displacement over the change in field, each applied to the relaxed cell. An axis's soft mode is the lowest transverse vibration that gives at least a tenth of the ions' permittivity along it, or else the one that gives most. Where several give about a tenth, a slight change in the forces can change which that is. A negative frequency is an imaginary one. A polar distortion is one that allows a polarisation which the ions on their ideal sites wouldn't, and may be only a dopant's off-centring. Shifts are from the nearest ideal sites, less the anions' mean shift. Their polarisation has no part from the electrons, and includes that of the atoms that move around a dopant or vacancy, which isn't ferroelectricity. Space groups hold within 0.012 Å, and coordinations are Hoppe's effective ones. A cell's framework is the bonds of the cations on Ti's sites, up to 1.3 times each one's mean length. The cell counts as its phase while it keeps most of the ideal framework's bonds, gains few others, and keeps roughly its shape, so it may be tilted, distorted, or rebuilt around a dopant.", "known_errors": ["Against measurements, where the first method is judged by marks that were set beforehand. In these checks alone, a cell with any polar distortion counts as having a 1/ε of 0, since none of the measured crystals is ferroelectric.", "1/ε of rutile, anatase, SnO₂ and GeO₂ at room temperature, in r²SCAN+rVV10, PBEsol and the LDA: 7 values are off by a mean 27%, 31% and 21%, or with signs −23%, −31% and −19% (mark 20%). That misses.", "1/ε of rutile, titanates and BaZrO₃ under 50 K, in r²SCAN+rVV10, PBEsol and the LDA: 6 values are off by a mean 32%, 49% and 31%, or with signs −27%, −49% and −2.7% (mark 20%). That misses.", "1/ε between undoped oxides or their axes, in r²SCAN+rVV10, PBEsol and the LDA: 20 changes are off by 23%, 24% and 26% of their mean size (mark 50%); the sign is right in 20, 20 and 20 of 20 (mark 80%). That passes. Scored again afterwards, with each polar cell's own permittivity: 20 changes are off by 24%, 26% and 26% of their mean size; the sign is right in 20, 19 and 20 of 20.", "1/ε with doping or alloying, in rutile, perovskites and MgO, where Al in rutile has only a sign, in r²SCAN+rVV10, PBEsol and the LDA: 7 changes are off by 132%, 122% and 136% of their mean size (mark 50%); the sign is right in 8, 5 and 7 of 10 (mark 80%). That misses. Scored again afterwards, with each polar cell's own permittivity: 7 changes are off by 62%, 72% and 63% of their mean size; the sign is right in 8, 6 and 7 of 10.", "SrTiO₃'s permittivity between ±1 MV/cm at room temperature, from a fit that is probably extrapolated, and which of two directions in rutile a field lowers more, in r²SCAN+rVV10, PBEsol and the LDA: 1 value is off by 39%, 54% and 17%, or with signs 39%, 54% and 17% (mark 30%); the sign is right in 1, 1 and 1 of 1 (mark 100%). That misses.", "Undoped oxides' soft modes at room temperature, in r²SCAN+rVV10, PBEsol and the LDA: 11 values are off by a mean 17%, 27% and 15%, or with signs −14%, −27% and −9% (mark 15%). That misses.", "Undoped oxides' lattice constants at room temperature, in r²SCAN+rVV10, PBEsol and the LDA: 12 values are off by a mean 0.2%, 0.3% and 1.2%, or with signs −0.2%, −0.3% and −1.2% (mark 0.5%). That passes.", "Undoped oxides' optical permittivity, which for the first method is PBEsol's on its structure, in r²SCAN+rVV10, PBEsol and the LDA: 7 values are off by a mean 15%, 16% and 15%, or with signs 15%, 16% and 15% (mark 10%). That misses.", "Undoped oxides' gaps, mostly optical ones, in HSE06, the dielectric-dependent hybrid, r²SCAN+rVV10, PBEsol and the LDA: 18 values are off by a mean 8%, 6%, 29%, 42% and 40%, or with signs −2.6%, 3.0%, −29%, −42% and −40% (mark 10%); 11 changes are off by 38%, 20%, 38%, 48% and 43% of their mean size (mark 50%); the sign is right in 10, 11, 10, 9 and 10 of 11 (mark 80%). That passes.", "Undoped rutile TiO₂ is much too soft here. Its permittivity in r²SCAN+rVV10 is about 270 along a and 440 along c, against a measured 90 and 167 at room temperature, and 115 and 251 at 4 K (Samara and Peercy). So it probably turns polar too readily with strain or dopants. In PBEsol even the stress-free crystal distorts, by its vibration at (½, ½, ¼), which the real one doesn't.", "A ferroelectric cell's permittivity is that of one frozen domain. So a dopant or strain that makes it more polar can lower it here, and yet raise it at room temperature, by bringing the Curie point nearer. No such permittivity has a check against measurements.", "A finer k-mesh moved a soft mode's force constant by up to 0.1 eV/Å² in rutile, anatase and SrTiO₃, which is about 3% of a permittivity of 100, and 30% of one of 1,000. Equivalent axes can differ by as much. Four cases were repeated whole on finer meshes, which moved their gaps by under 1%.", "In the first 63 repeats in Quantum ESPRESSO, with other potentials, PBEsol's 1/ε differed by a median 3%. Soft crystals differed more: KTaO₃'s permittivity was about 330 here and 2,500 there, and BaO's 109 and 75.", "A doped cell is one arrangement, and not an average over them. So the arrangement, and the cell's shape, can decide the sign of a change, and of a trend with the share.", "The learned potential slightly favours polar forms. Of the first 135 cells that were searched again from another seed, two ended lower, by 1 and 4 meV per formula unit. "], "doubts": ["Some of these results are doubtful; see the notes after them."], "static_permittivity_along_a_b_c": {"r²SCAN+rVV10": [139, 139, 238], "PBEsol": [178, 174, 297], "LDA": [110, 111, 241]}, "mean_static_permittivity": {"r²SCAN+rVV10": 172, "PBEsol": 216, "LDA": 154}, "principal_static_permittivities": {"r²SCAN+rVV10": [45.8, 232, 238], "PBEsol": [42.0, 297, 310], "LDA": [68.8, 153, 241]}, "optical_permittivity_along_a_b_c": {"PBEsol on the r²SCAN+rVV10 structure": [6.69, 6.71, 7.94], "PBEsol": [6.59, 6.62, 7.89], "LDA": [6.83, 6.87, 8.03]}, "along c (the most polarisable axis in PBEsol)": {"static_permittivity's_numerical_range": {"r²SCAN+rVV10": [215, 269], "PBEsol": [260, 353], "LDA": [219, 272]}, "permittivity_between_fields_of_±1_MV_per_cm": {"r²SCAN+rVV10": 212, "PBEsol": 258, "LDA": 221}, "polarisation_gained_in_each_field_uC_per_cm2": {"r²SCAN+rVV10": [18.7, 18.7], "PBEsol": [22.78, 22.78], "LDA": [19.52, 19.52]}, "energy_stored_in_each_field_J_per_cm3": {"r²SCAN+rVV10": [8.89, 8.89], "PBEsol": [10.78, 10.78], "LDA": [9.35, 9.35]}}, "soft_mode_along_a_b_c_per_cm": {"r²SCAN+rVV10": [71, 71, 60], "PBEsol": [61, 61, 54], "LDA": [87, 87, 61]}, "its_share_of_the_ions'_permittivity": {"r²SCAN+rVV10": [0.42, 0.41, 0.49], "PBEsol": [0.56, 0.53, 0.54], "LDA": [0.27, 0.15, 0.49]}, "the_cell's_lowest_and_highest_optical_vibration_per_cm": {"PBEsol": [28, 804]}, "gap_eV": {"r²SCAN+rVV10": 2.32, "PBEsol": 1.99, "LDA": 1.92, "HSE06": 3.51, "dielectric-dependent hybrid": 3.23}, "dielectric-dependent_hybrid's_share_of_exact_exchange": 0.141, "space_group": {"r²SCAN+rVV10": "Cm, with a polar distortion", "PBEsol": "Cm, with a polar distortion", "LDA": "Cm, with a polar distortion"}, "a_b_c_A": {"r²SCAN+rVV10": [4.618, 4.617, 2.998], "PBEsol": [4.628, 4.627, 2.987], "LDA": [4.575, 4.572, 2.967]}, "angles_deg": {"r²SCAN+rVV10": [90.0, 90.0, 91.2], "PBEsol": [90.0, 90.0, 91.3], "LDA": [90.0, 90.0, 91.0]}, "volume_per_formula_unit_A3": {"r²SCAN+rVV10": 31.95, "PBEsol": 31.97, "LDA": 31.03}, "mean_polar_shift_of_Ti_along_a_b_c_A": {"r²SCAN+rVV10": [-0.032, 0.029, 0.0], "PBEsol": [-0.033, 0.034, 0.0], "LDA": [-0.027, 0.017, 0.0]}, "polarisation_of_the_ions'_shifts_by_formal_charges_uC_per_cm2": {"r²SCAN+rVV10": 9.0, "PBEsol": 9.7, "LDA": 8.0}, "saddles_that_it_left": {"PBEsol": ["Fmm2, with a vibration of 18i per cm, for a gain of 0.11 meV per formula unit"]}, "what_explains_them_in_r²SCAN+rVV10": {"by_element": {"Ti": {"mean_bond_A": 1.947, "shortest_bond_A": 1.825, "coordination": 5.7, "largest_shift_A": 0.16, "mean_PBEsol_born_charge_along_a_b_c_e": [5.88, 5.91, 7.23]}, "Dy": {"mean_bond_A": 2.191, "shortest_bond_A": 2.163, "coordination": 6.0, "largest_shift_A": 0.18, "mean_PBEsol_born_charge_along_a_b_c_e": [4.18, 4.27, 5.06]}, "O": {"largest_shift_A": 0.32, "mean_PBEsol_born_charge_along_a_b_c_e": [-2.93, -2.94, -3.61]}, "F": {"largest_shift_A": 0.08, "mean_PBEsol_born_charge_along_a_b_c_e": [-1.64, -1.61, -1.82]}}, "framework's_bonds": {"ideal": 96, "lost": 0, "new": 0}, "valence_edge": {"over_the_mean_potential_at_the_oxygen_cores_eV": 122.71, "elements'_shares": {"O": 0.98}}, "conduction_edge": {"over_the_mean_potential_at_the_oxygen_cores_eV": 125.03, "elements'_shares": {"Ti": 0.95, "O": 0.05}}}, "changes": {"from": "rutile TiO₂, stress-free", "1000 over the mean static permittivity": {"r²SCAN+rVV10": 2.7, "PBEsol": 2.5, "LDA": 2.4, "methods_agree_on_the_sign": "yes"}, "the permittivity between fields of ±1 MV/cm along the most polarisable axis": {"r²SCAN+rVV10": -92.0, "PBEsol": -157.0, "LDA": -51.0, "methods_agree_on_the_sign": "yes"}, "the gap, in eV": {"r²SCAN+rVV10": 0.11, "PBEsol": 0.12, "LDA": 0.08, "HSE06": 0.11, "dielectric-dependent hybrid": 0.23, "methods_agree_on_the_sign": "yes"}}, "r²SCAN+rVV10_structure": {"cell_A": [[4.571, 4.57, 5.995], [4.571, 4.57, -5.995], [-4.664, 4.663, -5.995]], "fractional_positions": {"Ti": "0.1096 0.3920 0.9803; 0.0032 0.9946 0.0130; 0.1353 0.8675 0.5184; 0.0026 0.5029 0.4970; 0.3887 0.6178 0.5209; 0.2499 0.2556 0.4970; 0.6359 0.3669 0.5184; 0.4838 0.0204 0.4817; 0.8861 0.1166 0.5195; 0.2576 0.7402 0.0130; 0.6223 0.8793 0.9803; 0.5010 0.4890 0.0132; 0.8798 0.6117 0.0181; 0.7522 0.2378 0.0132; 0.7522 0.7521 0.4817", "Dy": "0.3638 0.1103 0.0035", "O": "0.0973 0.0998 0.4963; 0.2121 0.2907 0.6715; 0.4706 0.0342 0.6868; 0.0244 0.4748 0.2996; 0.0916 0.6052 0.9965; 0.2779 0.2255 0.3024; 0.1164 0.1739 0.9939; 0.3335 0.3665 0.9971; 0.6136 0.0864 0.9971; 0.0365 0.9817 0.8048; 0.2732 0.7216 0.7994; 0.1514 0.6560 0.4925; 0.3520 0.8468 0.5051; 0.5220 0.4685 0.8035; 0.2306 0.7924 0.1882; 0.3984 0.4089 0.4925; 0.6019 0.5969 0.5051; 0.7710 0.2238 0.7994; 0.4714 0.5245 0.1953; 0.6575 0.1485 0.5056; 0.8461 0.3511 0.4963; 0.7159 0.2739 0.1920; 0.9698 0.0261 0.1953; 0.9711 0.5338 0.6868; 0.5424 0.9592 0.3332; 0.4178 0.8725 0.9939; 0.7779 0.7254 0.3024; 0.6533 0.6493 0.9956; 0.8517 0.8450 0.9965; 0.8949 0.4077 0.9956; 0.9040 0.9019 0.5056", "F": "0.7279 0.7729 0.7050"}}, "notes_on_the_results": {"doubts": ["In r²SCAN+rVV10, PBEsol and the LDA the cell is polar, so its permittivity may be a frozen ferroelectric's, and far from that at room temperature."]}, "run_times": ["a search with the learned potential PET-MAD, 3 runs (48 atoms): 143 to 226 s each on 16 vCPUs (Intel Xeon).", "a search with the learned potential PET-MAD, 3 runs (48 atoms): 192 to 548 s each on 32 vCPUs (AMD EPYC, Intel Xeon).", "PBEsol relaxation in VASP, 19 runs (48 atoms): 137 to 1,333 s each on 32 vCPUs (AMD EPYC, Intel Xeon).", "PBEsol forces on displaced atoms in VASP, 27 runs (48 atoms): 1,078 to 3,198 s each on 32 vCPUs (AMD EPYC, Intel Xeon).", "r²SCAN+rVV10 relaxation in VASP, 4 runs (48 atoms): 1,411 to 2,369 s each on 32 vCPUs (AMD EPYC).", "PBEsol permittivity and Born charges by perturbation theory in VASP, 3 runs (48 atoms): 2,384 to 3,430 s each on 32 vCPUs (AMD EPYC, Intel Xeon).", "r²SCAN+rVV10 forces on displaced atoms in VASP, 14 runs (48 atoms): 869 to 2,042 s each on 32 vCPUs (AMD EPYC, Intel Xeon).", "r²SCAN+rVV10 relaxation under constant forces in VASP, 3 runs (48 atoms): 1,890 to 2,620 s each on 32 vCPUs (AMD EPYC, Intel Xeon).", "r²SCAN+rVV10 levels on a fine mesh in VASP (48 atoms): 1,806 s on 32 vCPUs (AMD EPYC).", "PBEsol relaxation under constant forces in VASP (48 atoms): 958 s on 32 vCPUs (Intel Xeon).", "PBEsol levels on a fine mesh in VASP, 4 runs (48 atoms): 511 to 1,003 s each on 32 vCPUs (AMD EPYC, Intel Xeon).", "LDA relaxation in VASP, 4 runs (48 atoms): 212 to 863 s each on 32 vCPUs (AMD EPYC, Intel Xeon).", "LDA forces on displaced atoms in VASP, 12 runs (48 atoms): 222 to 2,121 s each on 32 vCPUs (AMD EPYC, Intel Xeon).", "LDA permittivity and Born charges by perturbation theory in VASP (48 atoms): 2,459 s on 32 vCPUs (AMD EPYC).", "LDA relaxation under constant forces in VASP, 2 runs (48 atoms): 627 to 1,238 s each on 32 vCPUs (AMD EPYC).", "LDA levels on a fine mesh in VASP (48 atoms): 1,085 s on 32 vCPUs (AMD EPYC).", "HSE06 single point in VASP, 3 runs (48 atoms): 1,349 to 2,081 s each on 32 vCPUs (AMD EPYC, Intel Xeon).", "dielectric-dependent hybrid single point in VASP (48 atoms): 2,190 s on 32 vCPUs (Intel Xeon)."]}